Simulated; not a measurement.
{"guest": "Ti", "face": "ZrSi₂(021)", "about": "Ti in place of Zr, from the face inwards. That bears on whether it gathers at the face of a growing film of ZrSi2, or is buried in it. The face was cut from the crystal with a = 3.70, b = 14.79, c = 3.67 Å, with Si outermost.", "method": "Plane-wave PAW DFT in VASP 6.6.1, with its usual datasets at 450 eV. rev-vdW-DF2 made the structures, from the proposals of the learned potential PET-MAD. RPBE, BEEF-vdW and r²SCAN+rVV10 are single points on those, with all lengths scaled to each one's own lattice. The face is an ideal one, in a small cell with no other defect, and energies are electronic unless they say otherwise. The slab is Zr16Si32, 12.2 Å thick with its lowest 16 atoms held, in a cell of 0.61 nm² by 25.7 Å. Its k-mesh is 3×3 for structures and 4×5 shifted for energies, which are extrapolated from a Gaussian smearing of 0.2 eV, and have a dipole correction. The slab's runs have no spin, and each state was tested for a magnet from one start in rev-vdW-DF2. Against rev-vdW-DF2's, lengths are +0.7% in RPBE, +0.0% in BEEF-vdW, -0.2% in r²SCAN+rVV10. The guest is counted from solid Ti, and the atom that it replaces from solid Zr, which needn't be in equilibrium with this compound.", "search": "One Zr atom was replaced in each of 3 of its planes. At each site, PET-MAD relaxed 32 starts up to 1.5 Å off the site, and DFT the lowest one or two that stayed within 2.4 Å of it and left the other atoms on theirs. Any structure in which whole planes of the film had slid was set aside, even if lower, since these values are for the unfaulted film. The guest may be lower between the atoms, on top of the face, or where a neighbour has filled the site, none of which is sought here, and nor is any barrier.", "known_errors": ["Our check against measurements, mostly quoted ones, had only lone atoms in pure metals, with no halogen and only two on a lattice site. It added the interstitials' zero-point energies. For the deepest H's energy against the enthalpy of solution in the bulk, in 14 cases (H), rev-vdW-DF2 was off by a mean 0.11 eV (24% of their mean size), and by 21% in the changes between them, which met our mark. The first figure is 42% in RPBE, 52% in BEEF-vdW and 23% in r²SCAN+rVV10. For the face's state against the deepest, beside the enthalpy of segregation, in 15 cases (C, S, Si and H), rev-vdW-DF2 was off by a mean 0.29 eV (23% of their mean size), and by 56% in the changes between them, which missed our mark. The first figure is 25% in RPBE, 25% in BEEF-vdW and 30% in r²SCAN+rVV10. Those on a lattice site were off by 0.70 eV (50%) and 0.75 eV (79%), against measurements that we had marked beforehand as weak.", "In random samples, the differences between a case's states and tops moved by a mean 0.01 eV (1% of their mean size) and at most 0.10 eV, in 174 cases, with two more k-points each way in rev-vdW-DF2. Lone atoms' formation energies then moved by a mean 0.01 eV (1% of their mean size) and at most 0.14 eV, in 171 cases. The Bader charges' grid wasn't tested.", "Our DFT code, a second code with its own datasets, differed on the energies between states and tops by a mean 0.02 eV (1% of their mean size) and at most 0.14 eV, in 122 cases, and in r²SCAN+rVV10 by a mean 0.02 eV (1% of their mean size) and at most 0.15 eV, in 122 cases. It didn't repeat the formation energies.", "On lattice sites, a larger slab moved those differences in rev-vdW-DF2 by a mean 0.11 eV (13% of their mean size) and at most 0.53 eV, in 18 cases, and the formation energies by a mean 0.09 eV (5% of their mean size) and at most 0.59 eV, in 20 cases.", "Between the atoms, a larger slab moved those differences in rev-vdW-DF2 by a mean 0.08 eV (4% of their mean size) and at most 0.37 eV, in 9 cases, and the formation energies by a mean 0.05 eV (4% of their mean size) and at most 0.20 eV, in 9 cases.", "With three times the starts, on the same potential, 1 of 119 states and 1 of 15 tops were new or over 0.05 eV lower."], "sites": [{"site_under_the_outermost_atoms_Å": 1.1, "the_guest_lies": "in the site", "formation_energy_eV": {"rev-vdW-DF2": 0.52, "RPBE": 0.51, "BEEF-vdW": 0.49, "r²SCAN+rVV10": 0.56, "range": "0.07 eV, 13% of their mean size", "signs": "agree"}, "energy_over_that_at_4.6_Å_eV": {"rev-vdW-DF2": -0.04, "RPBE": -0.02, "BEEF-vdW": -0.04, "r²SCAN+rVV10": -0.03, "range": "0.02 eV, of values near zero", "signs": "too near zero to tell"}, "in_rev-vdW-DF2": {"move_off_the_site_Å": 0.15, "height_over_the_clean_face's_outermost_atoms_Å": -1.24, "nearest_neighbours_Å": {"Si": [2.63, 2.64, 2.64, 2.68, 2.73, 2.74, 2.74, 2.74]}, "bader_charge_e": 1.18, "largest_move_of_a_film_atom_Å": 0.14, "it_and_its_neighbours_Å": "Ti 0.00 0.00 -1.24; Si 1.92 -1.43 -2.34; Si -1.05 -0.23 -3.65; Si 1.13 2.12 -2.34; Si -2.49 -0.56 -0.42; Si -2.26 1.37 -1.93; Si -1.47 -2.20 -1.94; Si 2.07 -1.33 -0.02; Si 1.30 2.08 -0.02"}}, {"site_under_the_outermost_atoms_Å": 4.3, "the_guest_lies": "in the site", "formation_energy_eV": {"rev-vdW-DF2": 0.61, "RPBE": 0.59, "BEEF-vdW": 0.6, "r²SCAN+rVV10": 0.66, "range": "0.07 eV, 11% of their mean size", "signs": "agree"}, "energy_over_that_at_4.6_Å_eV": {"rev-vdW-DF2": 0.05, "RPBE": 0.06, "BEEF-vdW": 0.07, "r²SCAN+rVV10": 0.07, "range": "0.02 eV, of values near zero", "signs": "agree"}, "in_rev-vdW-DF2": {"move_off_the_site_Å": 0.05, "height_over_the_clean_face's_outermost_atoms_Å": -4.36, "nearest_neighbours_Å": {"Si": [2.65, 2.65, 2.65, 2.66, 2.76, 2.76, 2.77, 2.78, 3.05, 3.05]}, "bader_charge_e": 1.17, "largest_move_of_a_film_atom_Å": 0.11, "it_and_its_neighbours_Å": "Ti 0.00 0.00 -4.36; Si -0.46 1.74 -2.42; Si 0.33 -1.77 -2.42; Si 1.86 -1.43 -5.61; Si 1.08 2.09 -5.61; Si -2.61 -0.59 -3.68; Si -1.03 -0.23 -6.92; Si -2.22 1.37 -5.28; Si -1.44 -2.19 -5.28; Si 2.53 -1.31 -3.27; Si 1.73 2.26 -3.27"}}, {"site_under_the_outermost_atoms_Å": 4.6, "the_guest_lies": "in the site", "formation_energy_eV": {"rev-vdW-DF2": 0.55, "RPBE": 0.53, "BEEF-vdW": 0.53, "r²SCAN+rVV10": 0.59, "range": "0.06 eV, 11% of their mean size", "signs": "agree"}, "in_rev-vdW-DF2": {"move_off_the_site_Å": 0.03, "height_over_the_clean_face's_outermost_atoms_Å": -4.66, "nearest_neighbours_Å": {"Si": [2.64, 2.64, 2.66, 2.66, 2.74, 2.77, 2.77, 2.85, 2.91, 2.91]}, "bader_charge_e": 1.16, "largest_move_of_a_film_atom_Å": 0.09, "it_and_its_neighbours_Å": "Ti 0.00 0.00 -4.66; Si -0.28 1.79 -6.59; Si 0.51 -1.74 -6.59; Si -1.73 1.45 -3.26; Si -0.96 -2.05 -3.27; Si 2.60 0.58 -5.30; Si 2.21 -1.37 -3.71; Si 1.42 2.18 -3.71; Si 1.00 0.22 -2.01; Si -2.41 1.33 -5.60; Si -1.62 -2.23 -5.60"}}], "run_times": ["rev-vdW-DF2 single points on a crystal at several volumes in VASP, 3 runs (2 to 6 atoms): 289 to 877 s each on 16 vCPUs (AMD EPYC, Intel Xeon).", "RPBE single points on a crystal at several volumes in VASP, 3 runs (2 to 6 atoms): 52 to 248 s each on 16 vCPUs (AMD EPYC, Intel Xeon).", "BEEF-vdW single points on a crystal at several volumes in VASP, 3 runs (2 to 6 atoms): 356 to 932 s each on 16 vCPUs (AMD EPYC, Intel Xeon).", "r²SCAN+rVV10 single points on a crystal at several volumes in VASP, 3 runs (2 to 6 atoms): 160 to 2,069 s each on 16 vCPUs (AMD EPYC).", "a search with the learned potential PET-MAD, 4 runs (48 atoms): 36 s each on 16 vCPUs (AMD EPYC).", "rev-vdW-DF2 relaxation of a slab in VASP, with the learned potential PET-MAD choosing the steps, 5 runs (48 atoms): 374 to 1,713 s each on 16 vCPUs (AMD EPYC, Intel Xeon).", "rev-vdW-DF2 single point on a slab in VASP, with Bader's charges by critic2, 4 runs (48 atoms): 431 to 3,232 s each on 16 vCPUs (AMD EPYC, Intel Xeon).", "RPBE, BEEF-vdW and r²SCAN+rVV10 single points on a slab in VASP, 4 runs (48 atoms): 1,363 to 7,423 s each on 16 vCPUs (AMD EPYC).", "rev-vdW-DF2 test for spin in VASP, 4 runs (48 atoms): 939 to 5,783 s each on 16 vCPUs (AMD EPYC, Intel Xeon)."]}